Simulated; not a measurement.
{"film": "amorphous InGaZnO₄", "defect": "an oxygen vacancy", "method": "Plane-wave PAW DFT in VASP 6.6.1, with the potentials In_d, Ga_d_GW, Zn, O and H, at 450 eV, in a periodic amorphous cell of about 72 metal atoms, made self-consistent at the one k-point (¼, ¼, ¼). Each run begins with a rough one in PBEsol, which in a charged cell gives a BRMIX warning, as it starts from neutral atoms. Every run is a single point at a structure that r²SCAN relaxed in our DFT code, in a cell that a learned potential had quenched. A defect's structure is a minimum from a search about one site. It needn't be the lowest there, nor its charge the stable one. The cell has one defect for about 100 O, and a uniform background cancels any charge. Its O are matched to the perfect film's by the least movement, which also names any vacant site, and a distance from the defect is from the nearest of that site and its H. r²SCAN and LAK are meta-GGAs, and HSE06 is a screened hybrid. A quadrupole coupling, as NMR sees it, is C_Q = eQV_zz/h, where V_zz is the largest principal value in size of the electric field gradient at the nucleus, with the atoms at rest and no spin. η is that tensor's asymmetry, from 0 to 1, and near 1 the sign of C_Q means little. Q is 2.85783 for ²H, −25.58 for ¹⁷O, 772 for ¹¹⁵In, 107 for ⁷¹Ga and 122 for ⁶⁷Zn, in mb (Pyykkö, Mol. Phys. 116, 1328, 2018), the last good to 8%. The cores are frozen, so their polarisation is left out. The atoms described are any H, any hydroxyl's O, the nearest metal to any H on metal and, where electrons are trapped, the nearby metal or pair of metals whose spheres gain most s electrons in r²SCAN. Beside an H, those must also match the metals that hold the electrons in our DFT code. If that leaves no O or no metal, the most changed one is added, which is that within 4 Å whose 1s level the defect moves most, up or down. In, Ga and Zn count as bonded to O within 2.65, 2.35 and 2.5 Å, and to H within 2.45, 2.2 and 2.25, and H to O within 1.3.", "film's_making": "The film is modelled by 8 cubic, periodic and stoichiometric cells of 168 atoms, with no surface and no hydrogen of their own. A learned potential cooled each from a melt, at 10 K/ps from 1,900 to 700 K, at no pressure. r²SCAN relaxed the cells to zero pressure, though a cube keeps a shear stress of about 1 GPa, and aged them: it put a vacancy (neutral, and +2) or a proton at each O, or a hydride beside each metal atom, relaxed, undid that and relaxed again, and kept any form that was over 0.04 eV lower with no O–O or metal–metal bond. A wider search can still find lower ones. A sputtered or ALD film isn't made so, and its structure may differ.", "known_errors": "Against PySCF's r²SCAN with all electrons in 11 small molecules, the gradients at In, Ga and Zn were on average 10 to 12% too small with the usual potentials, and 2 to 4% with semicore ones, which free the next s and p shells. With either they were about 4% too small at O, and 3% too large at H. In four cells of amorphous InGaZnO₄, semicore potentials raised In's by 10%, Ga's by 9% and Zn's by 4%. No value here is corrected for that. In five defects' cells with the usual potentials, a cutoff of 600 eV or four k-points moved an element's in r²SCAN by under 1% on average. No larger cell was tried, and no second code has repeated a film.", "lab_check": "Against seven measured couplings of Zn, Ga and O in crystalline oxides and hydroxides, r²SCAN's median miss was 20%, which misses our bar of 15%, LAK's 20% and HSE06's 18%. r²SCAN's were 20 to 26% too small at three Ga, 43% at the one Zn, and up to 17% too large at three O. With semicore potentials, which we tried afterwards, its median miss was 18%. We found none at In or H, or in a film.", "series": "Quadrupole couplings: oxygen vacancies in amorphous InGaZnO₄", "cell": {"name": "cell 1, site 98", "atoms_with_no_defect": "In24 Ga24 Zn24 O96", "side_Å": 12.93, "film's_density_g/cm³": 5.84}, "charge": "+2", "metals_about_the_vacant_site_in_the_perfect_film": "In2GaZn", "atoms_within_4_Å_of_the_defect_or_described_below,_by_their_numbers_in_this_cell,_xyz_in_Å": "the vacant site: 0.00 0.00 0.00; O 98: 0.77 -0.04 -1.63; Ga 31: -0.97 0.57 -1.72; O 79: 1.32 -0.13 1.81; In 19: 1.06 1.86 1.15; O 110: -2.30 0.68 -0.42; Zn 50: -2.25 -0.24 1.34; In 4: 1.97 -1.85 0.65; Zn 59: 2.70 0.54 -1.53; O 151: 2.09 2.27 -0.69; O 141: -0.70 2.36 -2.00; O 96: 1.12 -2.91 -0.91; O 118: -1.57 -1.72 2.28; O 156: -0.73 2.99 1.11; In 15: 0.56 -1.70 -2.88; O 131: -1.57 -0.49 -3.09; O 125: 3.38 -0.88 -0.49; Zn 61: -2.33 2.90 -0.09; Ga 41: 1.02 3.05 -1.99; Ga 36: -0.02 -2.15 3.19; O 92: -2.49 1.04 2.77", "about_this_form": ["The film doesn't go back once this defect is undone, so its changes include a lasting rearrangement."], "nuclei": [{"nucleus": "¹⁷O of atom 110", "is": "the most changed O within 4 Å", "neighbours_(and_how_many_O_each_metal_has)": "Ga at 1.86 Å (4 O), Zn at 1.98 Å (4 O), Zn at 2.24 Å (4 O), In at 2.25 Å (5 O)", "from_the_defect_Å": 2.43, "in_the_perfect_film": "Ga at 1.95 Å (4 O), Zn at 2.04 Å (4 O), Zn at 2.07 Å (5 O), In at 2.10 Å (5 O)", "moved_from_there_Å": 0.23, "in_the_perfect_film_in_r²SCAN": {"C_Q_MHz": -1.8, "η": 0.77}, "C_Q_MHz": {"r²SCAN": 2.59, "LAK": 2.48, "HSE06": 2.66}, "η": {"r²SCAN": 0.67, "LAK": 0.65, "HSE06": 0.73}}, {"nucleus": "⁷¹Ga of atom 41", "is": "the most changed metal within 4 Å", "neighbours": "O at 1.83, 1.85, 1.85 and 1.92 Å; nearest metal Zn at 3.05 Å", "from_the_defect_Å": 3.78, "in_the_perfect_film": "O at 1.84, 1.84, 1.86 and 1.87 Å; nearest metal Zn at 3.09 Å", "moved_from_there_Å": 0.16, "in_the_perfect_film_in_r²SCAN": {"C_Q_MHz": -8.0, "η": 0.64}, "C_Q_MHz": {"r²SCAN": 13.0, "LAK": 13.1, "HSE06": 13.3}, "η": {"r²SCAN": 0.41, "LAK": 0.41, "HSE06": 0.45}}], "other_atoms_within_4_Å": {"columns": "the atom (and its neighbours), its distance from the defect in Å, C_Q in MHz in the perfect film in r²SCAN, the same here in r²SCAN, LAK and HSE06, and η here in r²SCAN", "rows": ["O 98 (InGaZn) 1.81 -3.04 4.23 3.94 4.42 0.79", "Ga 31 (4 O) 2.05 18.9 18.9 18.9 19.6 0.19", "O 79 (In3, was In3Zn) 2.25 -1.79 3.93 3.72 4.15 0.54", "In 19 (5 O, was 6 O) 2.43 167 237 234 251 0.60", "Zn 50 (4 O) 2.63 23.4 28.9 29.3 29.4 0.50", "In 4 (5 O) 2.78 266 366 361 383 0.38", "Zn 59 (4 O) 3.15 15.3 26.0 26.5 26.3 0.23", "O 151 (In2GaZn) 3.16 1.75 2.31 2.27 2.39 0.86", "O 141 (InGa2, was InGa2Zn) 3.18 3.98 3.97 3.77 4.12 0.79", "O 96 (In3Zn) 3.25 -2.09 -2.77 -2.47 -3.01 0.83", "O 118 (InGaZn) 3.26 5.53 5.48 5.09 5.71 0.45", "O 156 (In2Zn2) 3.27 -1.79 2.13 2.09 2.18 0.73", "In 15 (6 O) 3.39 266 232 231 245 0.37", "O 131 (InGaZn2) 3.50 -3.56 3.10 2.93 3.16 0.86", "O 125 (In2Zn) 3.53 5.50 5.03 4.58 5.35 0.28", "Zn 61 (4 O, was 5 O) 3.72 -17.1 24.5 25.1 24.8 0.60", "Ga 36 (4 O) 3.84 22.8 21.6 21.7 22.1 0.61", "O 92 (InGaZn2, was InZn3) 3.86 -1.73 1.61 1.67 1.60 0.44"]}, "run_times": ["r²SCAN ground state, with core levels and field gradients, in VASP, 2 runs (167 to 168 atoms): 577 to 651 s each on 16 vCPUs (AMD EPYC, Intel Xeon).", "LAK ground state, with core levels and field gradients, in VASP (167 atoms): 595 s on 16 vCPUs (AMD EPYC).", "HSE06 ground state, with core levels and field gradients, in VASP (167 atoms): 3,356 s on 16 vCPUs (AMD EPYC)."]}